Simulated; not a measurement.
{"formula": "PrFe4P12", "space_group": "Im-3", "property": "relaxed structure and ground state", "method": {"name": "optB88-vdW", "program": "VASP 6.6.1", "in_general": "The crystal is relaxed with density functional theory in VASP, a plane-wave PAW code, using optB88-vdW, a nonlocal van der Waals functional, with spin. DFT starts from a learned potential's guess (PET-MAD or PET-OMat) where that lies near the starting structure, and from the starting structure too where the guess goes far. A few collinear magnetic orders are tried wherever a moment survives, and the relaxation keeps the starting symmetry unless such an order lowers it. All this is at 0 K, for perfectly ordered crystals, without zero-point energy, spin–orbit coupling or a Hubbard U. VASP gives the energies, forces and stresses, and our own optimiser moves the atoms and the cell, with the stress corrected for the finite cutoff.", "caveats": ["Holding 4f in the core can leave false steps in formation energy against La and Lu, which keep it in the valence. We haven't measured them in optB88-vdW. A frozen 4f shell overstates the lanthanides' contraction. In our r²SCAN tests against measured cells, insulators' volumes were typically 2% too large with Pr or Nd and 1 to 2% too small with Dy to Tm, against 0.5% too large with Y, La or Lu.", "Our PAW files hold the 4f electrons of Pr in the core, as those of a trivalent ion, so its 4f moments and levels are left out unless a method treats that shell by name."]}, "notes": ["Pr is calculated as trivalent, with its 4f electrons held in the core, so their moment and levels are left out.", "Holding 4f in the core can leave false steps in formation energy against La and Lu, which keep it in the valence. We haven't measured them in optB88-vdW. A frozen 4f shell overstates the lanthanides' contraction. In our r²SCAN tests against measured cells, insulators' volumes were typically 2% too large with Pr or Nd and 1 to 2% too small with Dy to Tm, against 0.5% too large with Y, La or Lu."], "structure": {"cell": {"a": 7.862}, "sites": [["Pr", "2a", 0, 0, 0], ["Fe", "8c", 0.25, 0.25, 0.25], ["P", "24g", 0, 0.1512, 0.3526]], "relaxed_in": "optB88-vdW", "starting_structure": "a measured one from the Crystallography Open Database", "before_relaxation": {"space_group": "Im-3", "cell": {"a": 7.813}, "sites": [["Pr", "2a", 0, 0, 0], ["Fe", "8c", 0.25, 0.25, 0.25], ["P", "24g", 0, 0.1508, 0.3521]]}}, "values": {"volume_Å3_per_atom": 14.29, "density_g_per_cm3": 5.03, "formation_energy_eV_per_atom": -0.608, "band_gap_eV": 0.0, "magnetic_order_without_4f_moments": "none"}, "measured": ["Measured at an unlisted temperature: a = 7.813 Å (Journal of Alloys and Compounds 323, 516, 2001; COD 1526596). The relaxed volume is 1.9% larger. In the measured cell, the relaxed fractional coordinates put every atom within 0.01 Å of its measured place."], "notes_on_the_results": {"notes": ["Relaxed PrFe₄P₁₂: space group Im-3, 17 atoms in the primitive cell, 14.29 Å³ per atom, 5.03 g/cm³", "Neighbours: Pr has 12 P at 3.02 Å and 8 Fe at 3.40 Å [distorted PrP₁₂ icosahedron]. Fe has 6 P at 2.26 Å and 2 Pr at 3.40 Å [FeP₆ octahedron, angles 82 to 98°]. P has 2 Fe at 2.26 Å, 2 P at 2.32 and 2.38 Å and 1 Pr at 3.02 Å. The shortest Fe–Fe distance is 3.93 Å.", "Formation energy: −0.608 eV per atom, from double hcp Pr (space group P6_3/mmc), ferromagnetic bcc Fe (space group Im-3m) and black P (space group Cmce; measured enthalpies start from red P or else from white P, which lies higher).", "Magnetism: no moments. No lower state came from starting with parallel or opposed spins. Pr's 4f moment is left out, since its 4f electrons are held in the core.", "Band gap (optB88-vdW): none, so it is a metal. The density of states at the Fermi level, averaged over about 0.1 eV, is 0.42 per eV per atom."]}, "run_times": {"this_calculation": ["VASP, optB88-vdW single point, 10 runs: from 47 s (17 atoms, 5×5×5 k-mesh, light settings) to 5.2 min (34 atoms, 54 k-points, spin-polarised, light settings) on 32 vCPUs, summing to 23 min.", "The learned potential PET-OMat, finite-difference Hessian to precondition DFT's relaxation (17 atoms): 12 s on 4 vCPUs (AMD EPYC).", "VASP, optB88-vdW relaxation (17 atoms, 5×5×5 k-mesh, 3 steps): 2.3 min on 32 vCPUs (AMD EPYC).", "VASP, optB88-vdW single point with band energies (17 atoms, 6×6×6 k-mesh, bands at 35 k-points): 2.5 min on 32 vCPUs (Intel Xeon).", "Together these used 15 vCPU-hours."]}}